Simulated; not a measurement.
{"material": "P4/nmm InBi(001) on Pm-3m NiAl(110)", "family": "joints between two conductors", "design": {"substrate": "NiAl", "film": "InBi", "fit": 1}, "method": "One abrupt interface between two stoichiometric slabs in vacuum, at 0 K, with the film strained to the substrate. Indices are on the axes of each space group's standard setting. Each crystal was relaxed beforehand in r²SCAN+rVV10 in VASP. The learned potential PET-MAD ranked its faces and endings, and with D3 chose the arrangement, and but for magnetic metals and some other magnets set the film's thinning and inner displacements and each slab's far face, which DFT holds as they are. r²SCAN+rVV10 in our DFT code (PAW, 480 eV, dipole correction) relaxed up to 6 Å on each side of the interface, and the same atoms of each slab alone, for up to three pairs of endings. The values are those of the pair with the highest work of separation less the cost of its two cuts, which is the potential's less what the bare slabs gain in DFT.", "check_against_measurements": {"summary": "The works were compared with published values for 30 pairs. The 6 pairs of solid elements, whose values rest on estimated surface energies, were 0.27 J/m² off (root mean square), but the 24 of a metal on a carbide, nitride or boride, mostly measured as liquid drops and then raised by 28% (the median by which the solid metals' calculated surface energies exceed their liquids' measured surface tensions), were 1.3 J/m² too high on average, and their differences hardly beat predicting none (1.15 against 1.26 J/m²). The work functions of 41 faces, nearly all of elements, were 0.31 eV off, and 0.11 eV too low on average. Works between other compounds, and the distance, are unchecked. About a fifth of the library was added after this comparison: most of its magnets, ordered alloys and semimetals, every crystal of over 24 atoms, and those with Pr, Nd or a noble gas.", "properties": {"work of separation": {"bar": "missed, with an error in a change of 1.18 J/m², against a bar of 0.45 and 1.44 for predicting no change", "least_change_taken_as_resolved": "1.45 J/m²"}, "contact potential": {"bar": "missed, with an error in a change of 0.41 eV, against a bar of 0.30 and 0.82 for predicting no change", "least_change_taken_as_resolved": "0.45 eV"}}}, "warnings": ["Nothing tests how far the two crystals would react in time, or whether this interface could be grown. Other faces, endings or oxygen contents can give very different values."], "caution": "Some of these results are doubtful; see the notes after them.", "substrate": {"formula": "NiAl", "space_group": "Pm-3m", "lattice_lengths_A": [2.857, 2.857, 2.857], "face": "(110)", "cells_in_the_ending": 1, "outer_planes_before_relaxing": "NiAl, NiAl at 2.0 Å", "on_the_relaxed_bare_face": "each element's outermost atom lies at a depth of 0.0 Å for Al and 0.2 Å for Ni", "bare_work_function_eV": 4.94}, "film": {"formula": "InBi", "space_group": "P4/nmm", "lattice_lengths_A": [4.867, 4.867, 5.165], "face": "(001)", "cells_in_the_ending": 1, "outer_planes_before_relaxing": "Bi, In₂ at 1.9 Å", "on_the_relaxed_bare_face": "each element's outermost atom lies at a depth of 0.0 Å for Bi and 1.8 Å for In", "note": "The lattice lengths are the unstrained crystal's, and the bare levels the strained film's.", "bare_work_function_eV": 4.38}, "fit": "3 cells of InBi(001) on 6 of NiAl(110), with [100] along [1-11], in 69.3 Å² and 108 atoms; the film is strained by +1.7% and −4.1% in the plane and +2.4% along its normal", "values": {"work_of_separation_J_per_m2": 1.16, "shortest_distance_across_A": 2.59, "contact_potential_eV": -0.56}, "standard_errors": {}, "definitions": {"work_of_separation_J_per_m2": "The energy to part the interface into two relaxed slabs, with the film still strained.", "shortest_distance_across_A": "The shortest distance between an atom of the substrate and one of the film.", "contact_potential_eV": "The film's work function less the substrate's, on the bare faces that join."}, "search": ["the learned potential PET-MAD, with D3's dispersion, relaxed 32 placings, and has a work of separation of 1.19 J/m² for this one", "NiAl ends, before relaxing and in one cell of its face, in NiAl, NiAl at 2.0 Å", "InBi ends, before relaxing and in one cell of its face, in Bi, In₂ at 1.9 Å"], "other_endings": [], "bonding": "shortest distance across 2.59 Å (Bi–Ni, the film's atom first); contacts within 1.17 times their covalent radii and 0.7 Å of both atoms' shortest: Bi–Ni 8.7 per nm² at 2.59–2.85 Å, In–Ni 2.9 per nm² at 2.63–2.64 Å, In–Al 2.9 per nm² at 2.96–3.01 Å, Bi–Al 7.2 per nm² at 3.00–3.08 Å", "structure": {"cell_A": [[2.857, 4.041, 0.0], [-11.429, 8.082, 0.0], [0.0, 0.0, 40.32]], "symbols": "Ni Al Ni Al Ni Al Ni Al Ni Al Ni Al Ni Al Ni Al Ni Al Ni Al Ni Al Ni Al Ni Al Ni Al Ni Al Ni Al Ni Al Ni Al Ni Al Ni Al Ni Al Ni Al Ni Al Ni Al Ni Al Ni Al Ni Al Ni Al Ni Al Ni Al Ni Al Ni Al Ni Al Ni Al Ni Al Ni Al Bi In In Bi Bi In In Bi Bi In In Bi Bi In In Bi Bi In In Bi Bi In In Bi Bi In In Bi Bi In In Bi Bi In In Bi", "substrate_atoms": 72, "positions_from_the_learned_potential_A": [[-8.57, 10.1, 7.0], [-7.14, 8.09, 6.86], [-8.57, 8.08, 8.98], [-7.14, 10.1, 8.92], [-8.57, 10.1, 10.95], [-7.14, 8.08, 10.96], [-8.57, 8.08, 12.97], [-7.14, 10.11, 12.97], [-8.55, 10.11, 15.0], [-7.13, 8.08, 14.98], [-8.55, 8.09, 17.0], [-7.11, 10.09, 17.01], [-5.71, 6.06, 7.0], [-4.29, 4.04, 6.86], [-2.86, 8.08, 8.98], [-4.29, 6.06, 8.92], [-5.71, 6.06, 10.95], [-4.29, 4.04, 10.96], [-5.72, 4.04, 12.96], [-4.29, 6.06, 12.96], [-5.71, 6.07, 14.97], [-4.29, 4.03, 14.96], [-5.7, 4.03, 16.91], [-4.28, 6.08, 17.01], [-8.57, 6.06, 7.0], [-4.29, 8.09, 6.86], [-5.72, 8.08, 8.98], [-7.14, 6.06, 8.92], [-5.71, 10.1, 10.95], [-4.29, 8.08, 10.96], [-5.71, 8.08, 12.96], [-7.14, 6.06, 12.97], [-8.55, 6.07, 15.0], [-4.27, 8.09, 14.96], [-5.66, 8.07, 16.9], [-7.11, 6.03, 17.04], [-2.86, 6.06, 7.0], [-1.43, 4.04, 6.86], [-2.86, 4.04, 8.98], [-1.43, 6.06, 8.92], [-2.86, 6.06, 10.95], [-1.43, 4.04, 10.96], [-2.86, 4.03, 12.96], [-1.43, 6.05, 12.96], [-2.86, 6.05, 14.96], [-1.46, 4.03, 14.96], [-2.91, 4.03, 16.93], [-1.46, 6.01, 17.01], [0.0, 2.02, 7.0], [-10.0, 8.09, 6.86], [2.86, 4.04, 8.98], [1.43, 2.02, 8.92], [0.0, 2.02, 10.95], [-10.0, 8.08, 10.96], [-11.42, 8.08, 12.97], [-9.99, 10.1, 12.97], [-0.01, 2.01, 14.98], [-9.99, 8.08, 14.99], [0.01, 0.01, 16.98], [1.42, 2.03, 16.95], [-2.86, 2.02, 7.0], [1.43, 4.04, 6.86], [-0.0, 4.04, 8.98], [-1.43, 2.02, 8.92], [0.0, 6.06, 10.95], [1.43, 4.04, 10.96], [-0.0, 4.03, 12.96], [-1.43, 2.01, 12.96], [-0.02, 6.04, 14.97], [1.43, 4.04, 14.97], [-0.06, 4.04, 16.88], [-1.46, 2.05, 16.99], [-0.6, 3.84, 33.46], [-2.51, 5.18, 31.56], [-2.02, 1.81, 31.7], [-3.93, 3.15, 29.73], [-0.6, 3.83, 28.34], [-2.5, 5.17, 26.36], [-2.02, 1.81, 26.47], [-3.93, 3.15, 24.49], [-0.53, 3.95, 23.07], [-2.45, 5.59, 21.17], [-2.24, 2.19, 21.22], [-4.3, 3.94, 19.31], [-8.22, 9.23, 33.46], [1.3, 2.48, 31.56], [-9.64, 7.2, 31.7], [-0.12, 0.45, 29.73], [-8.22, 9.22, 28.34], [1.31, 2.48, 26.36], [-9.64, 7.19, 26.47], [-0.12, 0.46, 24.49], [-8.21, 9.11, 23.31], [1.1, 1.91, 21.46], [-10.0, 8.14, 19.19], [1.16, 4.03, 19.19], [-4.41, 6.54, 33.46], [-6.32, 7.87, 31.56], [-5.83, 4.51, 31.7], [-7.74, 5.84, 29.73], [-4.41, 6.52, 28.34], [-6.31, 7.87, 26.36], [-5.83, 4.5, 26.47], [-7.74, 5.85, 24.49], [-4.48, 6.8, 22.91], [-9.2, 6.59, 21.51], [-6.51, 5.27, 21.25], [-6.78, 8.09, 19.26]], "relaxed_positions_A": [[-8.57, 10.1, 7.0], [-7.14, 8.09, 6.86], [-8.57, 8.08, 8.98], [-7.14, 10.1, 8.92], [-8.57, 10.1, 10.95], [-7.14, 8.08, 10.96], [-8.57, 8.07, 12.98], [-7.14, 10.1, 12.98], [-8.55, 10.11, 15.03], [-7.14, 8.08, 14.99], [-8.53, 8.09, 17.03], [-7.12, 10.1, 17.03], [-5.71, 6.06, 7.0], [-4.29, 4.04, 6.86], [-2.86, 8.08, 8.98], [-4.29, 6.06, 8.92], [-5.71, 6.06, 10.95], [-4.29, 4.04, 10.96], [-5.72, 4.05, 12.97], [-4.28, 6.06, 12.98], [-5.72, 6.06, 15.01], [-4.29, 4.03, 14.97], [-5.7, 4.02, 16.92], [-4.29, 6.08, 17.03], [-8.57, 6.06, 7.0], [-4.29, 8.09, 6.86], [-5.72, 8.08, 8.98], [-7.14, 6.06, 8.92], [-5.71, 10.1, 10.95], [-4.29, 8.08, 10.96], [-5.72, 8.08, 12.96], [-7.14, 6.06, 12.98], [-8.56, 6.07, 15.01], [-4.28, 8.08, 14.97], [-5.68, 8.06, 16.92], [-7.13, 6.01, 17.07], [-2.86, 6.06, 7.0], [-1.43, 4.04, 6.86], [-2.86, 4.04, 8.98], [-1.43, 6.06, 8.92], [-2.86, 6.06, 10.95], [-1.43, 4.04, 10.96], [-2.86, 4.04, 12.97], [-1.43, 6.06, 12.98], [-2.86, 6.04, 15.01], [-1.46, 4.02, 14.99], [-2.94, 4.02, 16.96], [-1.45, 5.98, 17.06], [0.0, 2.02, 7.0], [-10.0, 8.09, 6.86], [2.86, 4.04, 8.98], [1.43, 2.02, 8.92], [0.0, 2.02, 10.95], [-10.0, 8.08, 10.96], [-11.42, 8.08, 12.98], [-10.0, 10.1, 12.99], [-0.01, 2.01, 15.02], [-9.99, 8.08, 15.01], [-0.02, 0.02, 17.0], [1.43, 2.01, 16.99], [-2.86, 2.02, 7.0], [1.43, 4.04, 6.86], [-0.0, 4.04, 8.98], [-1.43, 2.02, 8.92], [0.0, 6.06, 10.95], [1.43, 4.04, 10.96], [-0.01, 4.03, 12.98], [-1.44, 2.01, 12.98], [-0.04, 6.04, 15.02], [1.43, 4.04, 14.98], [-0.02, 4.03, 16.92], [-1.45, 2.07, 17.03], [-0.59, 3.91, 33.56], [-2.5, 5.24, 31.66], [-2.01, 1.88, 31.8], [-3.92, 3.21, 29.83], [-0.59, 3.89, 28.44], [-2.49, 5.23, 26.46], [-2.01, 1.87, 26.57], [-3.92, 3.21, 24.59], [-0.48, 4.03, 23.05], [-2.43, 5.52, 21.09], [-2.19, 2.25, 21.2], [-4.39, 3.91, 19.32], [-8.21, 9.29, 33.56], [1.31, 2.54, 31.66], [-9.63, 7.26, 31.8], [-0.11, 0.51, 29.83], [-8.21, 9.28, 28.44], [1.32, 2.54, 26.46], [-9.63, 7.25, 26.57], [-0.11, 0.52, 24.59], [-8.17, 9.17, 23.28], [1.09, 1.91, 21.48], [-10.02, 8.07, 19.21], [1.15, 4.02, 19.23], [-4.4, 6.6, 33.56], [-6.31, 7.93, 31.66], [-5.82, 4.57, 31.8], [-7.73, 5.9, 29.83], [-4.4, 6.58, 28.44], [-6.3, 7.93, 26.46], [-5.82, 4.56, 26.57], [-7.73, 5.91, 24.59], [-4.37, 6.8, 22.87], [-9.12, 6.68, 21.58], [-6.48, 5.3, 21.33], [-6.79, 8.14, 19.28]], "largest_force_eV_per_A": 0.024}, "notes_on_the_results": {"warnings": ["The joined cell has rearranged, moving an atom of In in InBi by 2.8 Å, and another search could end elsewhere.", "The crystals have begun to react or mix, and the values include that. These atoms have lost at least half of their shortest bonds to their own crystal, and are bonded to the other: 1 In of InBi (from In to Ni).", "The calculated cell of InBi differs in shape from its measured one by over 5%, so the fit and the strains may not be the real crystal's.", "In the joined cell, through much of the slab of InBi, some distances between neighbours have changed by about 0.4 Å beyond any strain, so it may no longer have the structure that is named."]}, "run_times": ["structure search with the learned potential PET-MAD and D3 (108 atoms): 184 s on 16 vCPUs (AMD EPYC).", "r²SCAN+rVV10 relaxation of a slab in our DFT code, 3 runs (36 to 108 atoms): 66 to 401 s each on 16 vCPUs (AMD EPYC).", "r²SCAN+rVV10 single point of a slab in our DFT code, 3 runs (36 to 108 atoms): 39 to 189 s each on 16 vCPUs (AMD EPYC, Intel Xeon)."]}